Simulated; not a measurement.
{"material": "amorphous SiO₂/largely crystalline HfO₂ with an oxide layer of V, at 3.6×10¹⁴ cations/cm²", "family": "thinner and thicker dipole layers between amorphous silica and largely crystalline hafnia", "design": {"dopant": "V", "codopant": null, "share": 50, "cations": 4}, "added_cations_1e14_per_cm2": {"V": 3.63}, "method": "Learned potentials made this structure. NEP89 quenched the two films, and PET-MAD relaxed them, and then, with every mass set to 25 u, melted the middle of the stack at 5000 K, held it at 3200 K for 4.5 ps, cooled it to 1400 K in 9 ps and then to 100 K, and relaxed it. r²SCAN at 500 eV (PAW, Γ point, dipole correction) then relaxed it for up to 12 steps, towards 0.12 eV/Å. Atoms tagged 0 stayed where the potentials put them, and those tagged 2 moved as one body. The undoped stacks' and crystalline oxides' values were calculated beforehand in the DFT code, with the same PAW files. A threshold shift is the vacuum step of a blank, which is the same stack with a layer of HfO₂, less this stack's. The blank's layer has as many cations as this one. What HSE06 adds to the blank is taken from a blank with eight. No cell was tested for whether bonds still join the silica to the hafnia.", "check_against_measurements": "At this dose the method failed its check. With La, Al and Y, mean shifts from the blank were 0.165 V off, where predicting no shift gives 0.166, though the three came out in the measured order. From the stack with no layer, which wasn't the check's zero, they were 0.05 V off. The measured values were interpolated or scaled from other doses, and the other elements and quantities are unchecked at this one. No measured shift was compared for V.", "limits": "There is no silicon channel, gate metal or fixed charge, and the layer was put at the interface by hand. The potentials have no explicit long-range electrostatics. PET-MAD's energies favour large dipoles more than r²SCAN's do, so it probably exaggerates differences between layers. The slab's free faces can set its gap. The melt's height is fixed by an assumed volume for each oxide, which the added thickness mostly repeats.", "note": "This is one small glass. Its step scatters from glass to glass by 0.6 to 1.2 V, depending on the layer, so only the mean of many is a prediction. A state's shares are as the DFT code divides it among the atoms, and another division would give other shares.", "zero_of_the_shifts": "The blank only adds HfO₂ to HfO₂, which should shift nothing, yet its vacuum step lies 0.21 ± 0.05 V from that of the stack with no layer, for an unknown cause. So the zero of these shifts is unsure by about that much, and those from the blank were mostly more negative than the measured ones. This layer's mean shift is negative from the blank and positive from the stack with no layer, so the calculation doesn't show which way it moves a threshold.", "threshold_shift_of_all_cells_V": {"mean": -0.183, "standard_error": 0.064, "cells": 127, "mean_from_the_stack_with_no_layer": 0.032}, "r2SCAN": {"vacuum_step_hafnia_less_silica_eV": -1.266, "slab_gap_eV": 2.468, "highest_filled_state_shares": {"O": 0.93, "Si": 0.01, "Hf": 0.04, "V": 0.02}, "lowest_empty_state_shares": {"O": 0.25, "Si": 0.0, "Hf": 0.02, "V": 0.73}, "threshold_shift_V": 0.343, "largest_force_left_eV_per_angstrom": 0.053, "dopants": {"V": {"effective_coordination_number": 3.76, "oxygen_bond_angstrom": 1.717, "share_of_its_oxygens_on_Si": 0.19, "share_of_its_oxygens_on_Hf": 0.62}}, "Si_O_Si_bridges": 43, "oxygens_on_one_Si": 10, "O_O_bonds": 0}, "structure_from_the_learned_potentials": {"cell_angstrom": [10.5, 10.5, 29.0], "elements": "O O Si Si Si O O O Si O O Si O O Si O Si O Si Si O O O O O Si O Si O O O O Si O Si Si O O Si O O O O Si O O O O O O Si O O Si O O O O O O Si O Si O Si Si O O O Si Si O O O O O O O Hf O O Hf O Hf O Hf Hf O Hf O Hf Hf O O Hf O O O Hf O O O O O O Hf O O Hf O O Hf O O Hf O Hf O Hf O Hf Hf Hf O Hf O Hf O O O Hf O O O O O O O O O Hf O O Hf V O O V O V O O O O V O O O", "tags": "11100011100110011011101000011110000000100010011110101111001111101011100022111121112122111221121122212221122111211111211112212211121212112211111211111111111111", "positions_angstrom": [[6.095, 10.155, 11.357], [9.325, 0.609, 11.032], [0.659, 6.28, 11.42], [5.177, 0.056, 7.173], [10.236, 8.836, 7.559], [8.065, 0.122, 8.872], [4.616, 7.843, 12.641], [5.445, 8.171, 10.047], [7.658, 1.533, 14.861], [1.141, 4.42, 7.953], [4.697, 5.555, 5.992], [5.202, 3.874, 14.478], [0.396, 2.097, 12.512], [2.021, 5.082, 5.588], [1.091, 3.98, 6.386], [9.557, 6.434, 11.534], [6.113, 0.463, 12.743], [6.965, 6.523, 7.136], [8.993, 9.926, 9.986], [4.695, 4.76, 9.727], [1.199, 6.239, 9.885], [5.476, 10.496, 8.736], [7.995, 6.734, 9.495], [4.266, 1.364, 6.774], [8.49, 2.088, 7.143], [3.159, 6.142, 6.118], [2.283, 10.496, 5.803], [5.151, 9.736, 10.105], [1.038, 4.881, 12.191], [1.286, 0.578, 10.658], [3.143, 4.451, 9.426], [9.384, 10.019, 6.763], [2.674, 8.983, 6.316], [4.204, 9.258, 6.894], [2.622, 1.268, 6.786], [8.585, 3.684, 6.8], [8.774, 4.814, 7.98], [2.877, 6.382, 7.706], [2.673, 0.853, 9.961], [6.706, 0.15, 6.567], [2.934, 7.616, 5.434], [1.292, 8.655, 7.148], [4.213, 3.439, 13.242], [8.154, 0.487, 7.294], [1.854, 2.555, 6.208], [8.427, 8.783, 10.97], [3.427, 1.992, 10.918], [4.931, 0.029, 13.736], [4.594, 6.015, 10.717], [9.471, 7.399, 7.366], [4.61, 2.75, 11.769], [7.084, 4.106, 6.209], [6.914, 6.831, 11.839], [0.216, 0.656, 11.827], [7.5, 0.525, 13.613], [9.048, 8.75, 16.39], [10.009, 3.853, 5.953], [5.543, 4.683, 8.356], [5.337, 3.66, 10.676], [2.359, 5.21, 16.322], [8.239, 7.187, 11.004], [1.334, 7.55, 12.138], [1.031, 8.558, 13.374], [2.164, 1.002, 8.346], [5.391, 7.227, 11.39], [2.068, 5.464, 8.769], [0.388, 9.954, 12.867], [3.561, 10.027, 10.248], [6.448, 2.746, 14.808], [8.352, 6.4, 7.999], [6.032, 5.204, 6.883], [10.206, 9.215, 9.14], [9.27, 3.268, 21.921], [1.764, 10.129, 21.302], [1.949, 1.624, 19.891], [5.835, 8.045, 15.363], [0.002, 5.533, 15.321], [9.911, 1.809, 20.095], [3.207, 8.529, 21.751], [9.855, 6.636, 17.603], [7.557, 4.558, 19.955], [8.769, 8.454, 18.364], [9.848, 8.613, 23.566], [5.825, 3.676, 20.638], [1.795, 1.534, 23.227], [2.976, 1.493, 21.564], [3.185, 1.29, 18.151], [4.919, 5.667, 20.628], [4.32, 8.795, 14.353], [4.024, 3.311, 21.717], [8.581, 1.35, 21.716], [0.437, 0.079, 19.553], [7.414, 6.835, 18.196], [6.705, 4.685, 22.461], [5.772, 10.326, 20.607], [2.258, 9.954, 18.378], [9.661, 6.963, 21.68], [7.107, 7.676, 23.492], [5.832, 6.549, 22.54], [7.333, 8.987, 19.778], [9.775, 10.104, 21.426], [1.399, 3.485, 21.427], [1.876, 8.581, 23.381], [6.729, 1.864, 20.88], [5.904, 1.952, 12.244], [0.521, 6.855, 23.141], [1.618, 6.745, 21.442], [4.403, 1.146, 19.773], [5.865, 7.294, 19.478], [2.374, 5.033, 19.548], [1.787, 4.96, 23.45], [6.221, 6.282, 16.008], [10.292, 3.805, 17.447], [3.703, 8.944, 16.46], [9.28, 1.601, 17.206], [4.934, 9.017, 18.842], [8.614, 5.173, 21.682], [5.741, 5.366, 14.297], [0.83, 3.265, 19.338], [1.17, 3.29, 14.785], [1.081, 6.774, 19.39], [2.918, 5.106, 21.742], [0.407, 3.317, 23.122], [2.149, 7.225, 17.736], [8.277, 8.472, 22.087], [9.79, 1.352, 23.409], [6.178, 2.714, 17.056], [10.166, 5.06, 19.783], [8.006, 2.766, 18.15], [7.274, 10.266, 22.085], [3.641, 4.832, 17.864], [9.811, 5.143, 23.462], [9.161, 10.439, 18.375], [5.291, 8.321, 21.304], [7.306, 6.834, 21.081], [10.499, 8.489, 19.422], [3.836, 6.696, 22.802], [4.202, 10.453, 21.989], [4.688, 1.399, 16.978], [9.182, 1.965, 15.182], [8.544, 4.909, 18.222], [2.44, 3.152, 17.896], [5.158, 3.642, 18.693], [0.582, 10.202, 23.015], [3.286, 8.566, 18.008], [4.888, 6.449, 17.733], [7.197, 4.609, 16.771], [9.568, 7.268, 15.711], [8.146, 6.607, 15.257], [0.912, 4.399, 16.06], [0.687, 1.388, 17.868], [10.363, 7.871, 14.293], [2.333, 8.793, 14.228], [9.238, 4.028, 13.32], [0.259, 3.659, 13.217], [7.301, 1.019, 16.383], [4.67, 3.964, 16.066], [2.909, 7.898, 19.892]]}, "structure_after_r2SCAN": {"cell_angstrom": [10.5, 10.5, 29.0], "elements": "O O Si Si Si O O O Si O O Si O O Si O Si O Si Si O O O O O Si O Si O O O O Si O Si Si O O Si O O O O Si O O O O O O Si O O Si O O O O O O Si O Si O Si Si O O O Si Si O O O O O O O Hf O O Hf O Hf O Hf Hf O Hf O Hf Hf O O Hf O O O Hf O O O O O O Hf O O Hf O O Hf O O Hf O Hf O Hf O Hf Hf Hf O Hf O Hf O O O Hf O O O O O O O O O Hf O O Hf V O O V O V O O O O V O O O", "tags": "11100011100110011011101000011110000000100010011110101111001111101011100022111121112122111221121122212221122111211111211112212211121212112211111211111111111111", "positions_angstrom": [[6.013, 10.008, 11.325], [9.336, 0.66, 11.01], [0.625, 6.368, 11.381], [5.177, 0.056, 7.173], [10.236, 8.836, 7.559], [8.065, 0.122, 8.872], [4.519, 7.799, 12.575], [5.377, 8.058, 9.973], [7.515, 1.426, 14.787], [1.141, 4.42, 7.953], [4.697, 5.555, 5.992], [5.094, 3.791, 14.375], [0.564, 2.19, 12.299], [2.021, 5.082, 5.588], [1.091, 3.98, 6.386], [9.518, 6.397, 11.477], [6.004, 0.34, 12.692], [6.965, 6.523, 7.136], [9.011, 9.948, 9.986], [4.7, 4.687, 9.722], [1.194, 6.262, 9.864], [5.476, 10.496, 8.736], [7.963, 6.778, 9.479], [4.266, 1.364, 6.774], [8.49, 2.088, 7.143], [3.159, 6.142, 6.118], [2.283, 10.496, 5.803], [5.105, 9.63, 10.033], [1.084, 5.044, 12.242], [1.284, 0.342, 10.677], [3.13, 4.46, 9.446], [9.384, 10.019, 6.763], [2.674, 8.983, 6.316], [4.204, 9.258, 6.894], [2.622, 1.268, 6.786], [8.585, 3.684, 6.8], [8.774, 4.814, 7.98], [2.877, 6.382, 7.706], [2.626, 0.729, 9.936], [6.706, 0.15, 6.567], [2.934, 7.616, 5.434], [1.292, 8.655, 7.148], [4.124, 3.344, 13.134], [8.154, 0.487, 7.294], [1.854, 2.555, 6.208], [8.461, 8.81, 10.984], [3.347, 1.868, 10.89], [4.788, -0.035, 13.67], [4.697, 5.861, 10.803], [9.471, 7.399, 7.366], [4.547, 2.628, 11.689], [7.084, 4.106, 6.209], [6.909, 6.909, 11.853], [0.228, 0.69, 11.81], [7.376, 0.38, 13.574], [8.898, 8.67, 16.294], [10.009, 3.853, 5.953], [5.543, 4.683, 8.356], [5.286, 3.473, 10.557], [2.202, 5.142, 16.246], [8.226, 7.218, 10.99], [1.163, 7.75, 12.004], [0.87, 8.622, 13.342], [2.164, 1.002, 8.346], [5.375, 7.183, 11.374], [2.068, 5.464, 8.769], [0.296, 10.102, 12.994], [3.521, 9.9, 10.147], [6.318, 2.649, 14.721], [8.352, 6.4, 7.999], [6.032, 5.204, 6.883], [10.206, 9.215, 9.14], [9.085, 3.178, 21.804], [1.58, 10.038, 21.185], [1.763, 1.538, 19.775], [5.659, 7.952, 15.296], [-0.142, 5.464, 15.224], [9.732, 1.73, 19.956], [3.022, 8.439, 21.634], [9.667, 6.554, 17.495], [7.371, 4.468, 19.841], [8.589, 8.36, 18.258], [9.664, 8.522, 23.449], [5.653, 3.585, 20.549], [1.61, 1.444, 23.11], [2.791, 1.402, 21.447], [2.981, 1.186, 18.025], [4.736, 5.573, 20.521], [4.171, 8.735, 14.281], [3.839, 3.22, 21.6], [8.397, 1.259, 21.6], [0.26, -0.021, 19.44], [7.216, 6.745, 18.073], [6.521, 4.594, 22.345], [5.583, 10.234, 20.489], [2.076, 9.852, 18.316], [9.476, 6.872, 21.563], [6.923, 7.585, 23.375], [5.647, 6.458, 22.424], [7.155, 8.897, 19.666], [9.59, 10.013, 21.309], [1.215, 3.394, 21.311], [1.691, 8.49, 23.264], [6.548, 1.772, 20.757], [5.835, 1.827, 12.176], [0.337, 6.765, 23.024], [1.434, 6.654, 21.325], [4.206, 1.059, 19.659], [5.668, 7.208, 19.369], [2.193, 4.952, 19.419], [1.603, 4.869, 23.333], [6.053, 6.188, 15.923], [10.134, 3.733, 17.348], [3.554, 8.927, 16.39], [9.123, 1.506, 17.12], [4.763, 8.944, 18.75], [8.43, 5.082, 21.565], [5.642, 5.277, 14.185], [0.652, 3.182, 19.237], [1.046, 3.211, 14.708], [0.9, 6.685, 19.275], [2.734, 5.015, 21.625], [0.222, 3.227, 23.005], [1.922, 7.203, 17.606], [8.093, 8.382, 21.97], [9.606, 1.262, 23.292], [6.016, 2.613, 16.956], [9.976, 4.975, 19.682], [7.842, 2.685, 18.047], [7.09, 10.175, 21.968], [3.49, 4.704, 17.768], [9.626, 5.052, 23.345], [8.986, 10.341, 18.28], [5.107, 8.23, 21.187], [7.117, 6.747, 20.965], [10.318, 8.391, 19.322], [3.652, 6.605, 22.685], [4.018, 10.363, 21.872], [4.489, 1.351, 16.859], [9.026, 1.884, 15.107], [8.363, 4.817, 18.115], [2.256, 3.059, 17.78], [5.003, 3.549, 18.592], [0.398, 10.112, 22.898], [3.105, 8.475, 17.905], [4.669, 6.377, 17.639], [7.031, 4.517, 16.665], [9.41, 7.192, 15.596], [7.982, 6.538, 15.156], [0.763, 4.323, 15.974], [0.533, 1.273, 17.734], [10.195, 7.84, 14.18], [2.186, 8.714, 14.206], [9.246, 3.941, 13.13], [0.292, 3.699, 13.094], [7.136, 0.914, 16.303], [4.536, 3.906, 15.953], [2.757, 7.771, 19.776]]}, "run_times": ["melt and quench of 2 cells with the learned potential PET-MAD, 64 runs (158 atoms): 4,164 to 5,514 s each on 4 vCPUs (AMD EPYC).", "r²SCAN relaxation, 128 runs (158 atoms): 107 to 878 s each on 16 vCPUs (AMD EPYC, Intel Xeon).", "HSE06 single point, 4 runs (158 atoms): 490 to 1,251 s each on 16 vCPUs (AMD EPYC, Intel Xeon)."]}